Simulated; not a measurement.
{"formula": "Ba11In6O3", "space_group": "I4/mcm", "property": "lattice thermal conductivity", "of": {"temperature_K": 300}, "method": {"name": "the phonons' Boltzmann equation with three-phonon, four-phonon and isotope scattering but none by electrons, and wave-like tunnelling between branches, on forces from r²SCAN", "program": "The DFT code, phono3py 4.13 and FourPhonon 1.3, with our own scripts for the force constants", "known_error": "In our test on six metals, against the lattice's part in published calculations that have the electrons' scattering, three came within 15% and three were about 2 to 4 times too high, and four carbides and nitrides that we checked for their high values were 4 to 9 times too high."}, "notes": ["The crystal is taken as perfectly ordered, and any mixing of its elements on one kind of site, as in a solid solution, would usually lower the conductivity, and greatly if their masses differ widely.", "The conductivity is a mean over directions, for the perfect lattice as it is at 0 K, whether or not that survives to this temperature.", "The force constants were fitted to the forces in 36 randomly displaced supercells, without the long-range forces of Born charges, which need a gap.", "In r²SCAN the crystal has no gap, or one of under 0.1 eV. Heat that electrons carry, which is most of a good metal's, is left out, and so is their scattering of phonons. In our test, InAs, InSb and black phosphorus, whose calculated gaps are under 0.1 eV, came within 13% of their measured conductivities. Cu, TiC and θ-TaN came within 15% of the lattice's part in published calculations that have that scattering, but W was 4 times as high. Al was about 2 to 3.5 times as high as published even without it. TiN, HfN, TaC and NbC, which were checked for their high values, were 4 to 9 times as high as published lattice parts.", "The strongest bonds set the cubic forces' share, which says little of a loosely held atom.", "The carriers' medians are weighted by the heat that each mode carries, and that of the free path needn't be the product of the other two. These medians follow whichever modes still carry the heat, so more scattering can raise them.", "Branches are counted from the lowest at each wavevector.", "The phonons' mesh has 90 wavevectors, and a listed mode's share of the heat is that of all its equivalent wavevectors together. The modes nearest Γ also stand for the longer waves that the mesh misses, so their shares, and those of the lowest frequencies, depend on the mesh.", "Tunnelling between branches is in the conductivity, and is left out of the shares of the heat and of the medians.", "The grains' walls are taken to scatter every phonon. The values by axis within one grain have the bulk crystal's tunnelling.", "An element's sites are numbered in the order in which the structure lists them.", "The heat capacity and the diffusivity too are the vibrations' alone.", "The supercells' electrons are smeared by 0.2 eV, which weakens any anomaly that comes from the Fermi surface.", "Wavevectors q are in the reciprocal axes of the conventional cell. After ≡ comes the shortest equivalent one."], "caution": "Some of these results are doubtful; see the notes after them.", "structure": {"cell": {"a": 15.482, "c": 11.21}, "sites": [["Ba", "4c", 0, 0, 0], ["Ba", "8h", 0.2305, 0.7305, 0], ["Ba", "16i", 0.1261, 0.1261, 0.25], ["Ba", "16l", 0.1256, 0.6256, 0.2971], ["In", "8h", 0.0656, 0.5656, 0], ["In", "16k", 0.0008, 0.7571, 0], ["O", "4a", 0, 0, 0.25], ["O", "8e", 0.25, 0.25, 0.25]], "relaxed_in": "r²SCAN", "starting_structure": "a calculated one from the Materials Project"}, "values": {"conductivity_W_per_m_K": 0.63, "conductivity_by_axis_W_per_m_K": {"a": 0.61, "b": 0.61, "c": 0.65}, "isotopically_pure_conductivity_W_per_m_K": 0.63, "conductivity_in_100_nm_grains_W_per_m_K": 0.54, "conductivity_by_axis_within_one_100_nm_grain_W_per_m_K": {"a": 0.53, "b": 0.53, "c": 0.56}, "frequency_below_which_heat_is_carried_in_100_nm_grains_cm-1": {"50%": 28, "90%": 179}, "percent_of_heat_by_the_lowest_three_branches_in_100_nm_grains": 55, "lattice_thermal_diffusivity_mm2_per_s": 0.52, "isochoric_heat_capacity_MJ_per_m3_K": 1.21, "heat_carriers": {"median_free_path_nm": 17, "median_speed_km_per_s": 1.7, "median_lifetime_ps": 10, "percent_of_heat_capacity_that_carries_half_the_heat": 0.51}, "frequency_below_which_heat_is_carried_cm-1": {"50%": 23, "90%": 151}, "percent_of_heat_by_frequency_cm-1": {"0 to 25": 58, "25 to 50": 18, "50 to 75": 7, "75 to 100": 4, "100 to 125": 2, "125 to 150": 1, "150 to 175": 1, "175 to 200": 4, "200 to 225": 3, "over 225": 2}, "percent_of_heat_by_branch": {"1": 19, "2": 29, "3": 17, "4": 2, "5": 1, "6": 1, "7 to 120": 32}, "modes_that_carry_the_most_heat": [{"branch": 3, "at": "q = (1/3, 0, 0)", "equivalent_wavevectors": 4, "frequency_cm-1": 23, "speed_km_per_s": 3.0, "lifetime_ps": 16, "percent_of_heat": 10.0}, {"branch": 2, "at": "q = (1/3, 0, 0)", "equivalent_wavevectors": 4, "frequency_cm-1": 13, "speed_km_per_s": 1.7, "lifetime_ps": 42, "percent_of_heat": 8.9}, {"branch": 2, "at": "q = (0, 0, 1/5)", "equivalent_wavevectors": 2, "frequency_cm-1": 11, "speed_km_per_s": 1.8, "lifetime_ps": 57, "percent_of_heat": 5.0}, {"branch": 1, "at": "q = (0, 0, 1/5)", "equivalent_wavevectors": 2, "frequency_cm-1": 11, "speed_km_per_s": 1.8, "lifetime_ps": 57, "percent_of_heat": 5.0}, {"branch": 2, "at": "q = (1/3, 0, 1/5)", "equivalent_wavevectors": 8, "frequency_cm-1": 17, "speed_km_per_s": 1.6, "lifetime_ps": 15, "percent_of_heat": 4.5}, {"branch": 2, "at": "q = (1/3, 1/3, 1/5)", "equivalent_wavevectors": 8, "frequency_cm-1": 22, "speed_km_per_s": 1.7, "lifetime_ps": 12, "percent_of_heat": 3.3}, {"branch": 3, "at": "q = (1/3, 0, 1/5)", "equivalent_wavevectors": 8, "frequency_cm-1": 29, "speed_km_per_s": 2.1, "lifetime_ps": 6.4, "percent_of_heat": 3.3}, {"branch": 1, "at": "q = (1/3, 0, 1/5)", "equivalent_wavevectors": 8, "frequency_cm-1": 16, "speed_km_per_s": 1.6, "lifetime_ps": 11, "percent_of_heat": 3.1}], "heat_capacity_weighted_anharmonic_linewidth_percent_of_frequency": 6.7, "cubic_forces_at_classical_thermal_displacements_percent_of_harmonic": 23, "four_phonon_percent_of_heat_carrying_phonons_scattering": 14, "tunnelling_percent_of_conductivity": 38}, "ground_state": {"method": "r²SCAN", "program": "dft", "energy_above_hull_meV_per_atom": 0, "magnetic_order": "none"}, "notes_on_the_results": {"notes": ["The conductivity would be 11% higher without four-phonon scattering, and unchanged in the relaxation-time approximation.", "Our own correction for the longest sound waves, which phono3py's mesh samples poorly, gives 13% of the conductivity.", "Tunnelling isn't calculated again for the mean values without four-phonon scattering, with one isotope of each element and in grains, but is held at 0.24 W/(m K).", "By the fitted force constants, the lowest optical mode at Γ is 33 cm⁻¹, moving the atoms mostly perpendicular to c, with 94% of its kinetic energy on Ba (56% on Ba3 and 38% on Ba4); and the lowest mode of the waves that double the cell, at the zone-boundary point q = (0, 0, 1) ≡ (1, 0, 0), is 16 cm⁻¹, moving the atoms mostly perpendicular to c, with 82% of its kinetic energy on Ba (42% on Ba3 and 41% on Ba4) and 18% on In (18% on In2). Under 40 cm⁻¹ the fit can be off by tens of cm⁻¹, and can hide a weak instability.", "At 300 K its phonons are strongly damped. Heat then also shifts their frequencies, which is left out, and can change the value by a third or more.", "A separate calculation of its harmonic spectrum, by frozen waves, found no imaginary mode at its own wavevectors."]}, "run_times": {"this_property": ["Drawing of randomly displaced supercells: 3 s on 4 vCPUs (AMD EPYC).", "r²SCAN single point, 38 runs: from 92 s (120 atoms, 6 k-points) to 7.0 min (200 atoms, 2×2×2 k-mesh) on 16 vCPUs (AMD EPYC), summing to 2.1 h.", "r²SCAN single point, 2 runs (200 atoms, 12 k-points): 6.0 to 6.2 min each on 32 vCPUs (AMD EPYC).", "phono3py and FourPhonon, phonon Boltzmann transport with three-phonon scattering and randomly sampled four-phonon processes, after a fit of force constants to given forces (40 atoms, 90 three-phonon q-points): 3.7 min on 16 vCPUs (Intel Xeon).", "Together these used 41 vCPU-hours."]}}